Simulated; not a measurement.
{"formula": "TaPtAl", "space_group": "I4mm", "property": "orbital make-up of the electronic states", "method": {"name": "r²SCAN, with Löwdin's projections of the states", "program": "our DFT code", "known_error": "In our tests on 61 crystals, our DFT code and VASP agreed within 0.05 eV on a centre and 1 point on a share nine times in ten, but another choice of orbitals often changes a share by 10 to 60% of itself, and typically moves a centre by 0.1 eV, or by 0.3 for an early metal's d and 0.7 for a metal's p."}, "notes": ["Our DFT code projects the states on free atoms' orbitals, made orthogonal by Löwdin's method, and our own script averages over energy, so counts and shares are approximate.", "A shell's centre is the mean energy of the middle 80% of its filled states, over all its element's atoms, and its marks are the means around their 10% and 90% points. Its count includes its share of the bonds, so a formally empty shell has one too.", "Energies are from the Fermi level, and states are counted down to −12 eV, or −17 for Ta 5d and Al 3p. A shell may have gaps between its marks, so its centre is a mean and needn't be a level. Weight in a distant band can pull a mark far out, and the centre too.", "Densities of states are of both spins, and are converged to about 5%, except beside narrow peaks and in dips. Those at the Fermi level are averaged over about 0.1 eV, so beside a steep edge they take in its tail.", "The rest of the states lies in shells that aren't named, such as most elements' outer s, or in no orbital, as between the atoms. Most metals' empty p shells aren't projected on, so their neighbours' counts and shares take in part of that weight.", "These states are calculated without spin–orbit coupling, which would split Pt 5d and Ta 5d."], "structure": {"cell": {"a": 2.887, "c": 11.156}, "sites": [["Ta", "2a", 0, 0, 0], ["Pt", "2a", 0, 0, 0.3178], ["Al", "2a", 0, 0, 0.6718]], "relaxed_in": "r²SCAN", "starting_structure": "a calculated one from the Alexandria database"}, "values": {"filled_shells": {"Ta 5d": {"electrons_per_atom": 4.1, "centre_eV": -2.69, "lower_mark_eV": -5.9, "upper_mark_eV": -0.9}, "Pt 5d": {"electrons_per_atom": 9.0, "centre_eV": -4.61, "lower_mark_eV": -6.7, "upper_mark_eV": -2.4}, "Al 3p": {"electrons_per_atom": 2.3, "centre_eV": -4.61, "lower_mark_eV": -8.5, "upper_mark_eV": -1.5}}, "states_at_the_fermi_level_per_eV_per_atom": 0.34, "mean_states_per_eV_per_atom_in_ranges_from_the_fermi_level": {"−1.5 to 0 eV": 0.49, "−0.3 to 0 eV": 0.21, "0 to 0.3 eV": 0.35, "0 to 1.5 eV": 0.46}, "shares_at_the_fermi_level_percent": {"Pt 5d": 42, "Ta 5d": 33, "Al 3p": 9, "the rest": 16}, "states_at_the_fermi_level_per_eV_per_atom_of_its_element": {"Ta 5d": 0.34, "Pt 5d": 0.44, "Al 3p": 0.094}}, "ground_state": {"method": "r²SCAN", "program": "our DFT code", "energy_above_hull_meV_per_atom": 77, "magnetic_order": "none"}, "notes_on_the_results": {"notes": ["Within 1.5 eV of the Fermi level the density of states, per eV and atom and averaged over about 0.1 eV, is highest (0.89) at −1.20 eV. Within 1.5 eV of the Fermi level it is lowest (0.14) at −0.25 eV."]}, "run_times": {"this_property": ["Our DFT code, r²SCAN single point with density of states (3 atoms, 13×13×13 k-mesh, 23×23×23 k-mesh for the density of states): 65 s on 4 vCPUs (Intel Xeon)."]}}